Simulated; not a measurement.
{"subject": "Diffusion of one Ta adatom at a close-packed step of W(110)", "series": ["Adatoms at a close-packed step of W(110), in which the adatom changes", "Ta adatoms at a close-packed step of metals' bcc (110) faces, in which the substrate's metal changes"], "substrate": "The cell has W₈₀ and one adatom, in 10.95 × 11.83 Å at 90°, and is 24.8 Å high. It was cut from the bcc crystal (a = 3.162 Å in r²SCAN+rVV10), with close-packed rows along x, and its lowest 40 atoms are held. The slab is the vicinal (5 4 1) face, whose straight steps have no kinks and lie only four or five rows apart. The clean slab was relaxed in each semilocal method, also from one random shake, which found nothing lower by over 0.02 eV. No other reconstruction was tried, whatever the real face does.", "method": {"r²SCAN+rVV10": "Plane-wave PAW in the DFT code, with a cutoff of 450 eV (the middle of a smooth one), 3 × 3 k-points centred on Γ, Gaussian smearing of 0.15 eV extrapolated to zero, and a dipole correction. Spin is collinear, with a free moment. Each site and saddle is converged to 0.03 eV/Å on DFT's own forces, and each saddle's DFT curvature along its path is negative or nearly zero, unless a doubt says otherwise. Forces had an SCF tolerance of 1e-6 eV an atom, which is looser than the default. Each energy had the default, and the program's search for lower electronic states. In a magnetic slab that search keeps the order of the slab's moments.", "PBEsol": "Converged in the same way at its own lattice constant (-0.2%), with a cutoff of 420 eV. Its points began at r²SCAN+rVV10's, and it had no search of its own for other sites or paths.", "RPBE": "Converged in the same way at its own lattice constant (+1.1%), with a cutoff of 420 eV. Its points began at r²SCAN+rVV10's, and it had no search of its own for other sites or paths.", "search": "The learned potential PET-MAD-S v1.6.0, corrected to this case's 34 r²SCAN+rVV10 points, proposed the structures. From 25 unlike places it found 5 sites and traced 3 paths between sites, and 2 exchanges with one surface atom, of which DFT followed the lowest if it came within about 0.6 eV of the hops. Every energy here is DFT's, but which sites a saddle joins, and the stability of each point in other directions, rest on that corrected potential.", "left_out": "The energies have no zero-point or thermal part, and no spin–orbit coupling. The cell is neutral, and the surface has no defects but those named."}, "known_errors": ["Against 5 measured barriers along steps, r²SCAN+rVV10's median error is 35% (0.27 eV), and against 10 measured Ehrlich–Schwoebel barriers it is 0.15 eV (120% of their mean size), with 0.68 eV the worst. PBEsol's are 39% and 136%, and RPBE's 30% and 98%. Always guessing the median measured value would err by 18% and 0.05 eV (44%), so both miss our marks. It was noticed afterwards that one measured descent probably counts from a trap at the step's brink. Counted so, r²SCAN+rVV10's median error falls to 0.10 eV (85%), which still misses. Real steps have kinks, at which descent can be easier. On flat faces, mostly of metals, r²SCAN+rVV10's barriers have a median error of 26% against 87 measurements, which misses our mark of 20%.", "Against 26 measured adsorption energies of metal atoms, nearly all on metals, r²SCAN+rVV10's median error is 26% (0.53 eV; always guessing the measured median gives 15%), and it binds too strongly in 21. That misses our mark of 10%.", "A harder search from other starts, begun on another potential, was made for 7 random cases of this sort (1 slower one had not ended, and may do worse). It changed none of 27 barriers by over 0.03 eV, and 1 more had a value in only one of the searches. Rearranged structures are only met by chance, and it met one over 0.1 eV below the usual search's lowest in none of those cases.", "In 4 random cases at steps, one more layer with a finer k-mesh and more vacuum changed barriers by a mean of 0.02 eV (4% of their mean size) and at most 0.05 eV, and adsorption energies by a mean of 0.01 eV (1% or less of their mean size) and at most 0.01 eV. It changed one case's Ehrlich–Schwoebel barriers by more, from +0.09 to -0.06 eV by a hop, and from -0.07 to -0.16 by exchange. Wider terraces weren't tried. "], "meanings": "An adsorption energy is from the clean slab and the free atom, and is negative where the atom binds. The terrace's hop runs along the step, between the first and second rows behind the edge's own. A barrier for descending counts from the lowest site at the brink, or from the terrace's if the brink has none. An Ehrlich–Schwoebel barrier is the descent's saddle less that of the terrace's hop. In an exchange the adatom takes the place of an atom of the edge, and pushes it out to the step's foot. Exchange on the terrace and along the foot isn't covered, though on some (100) faces it is the terrace's easier move.", "doubts": ["Some of these results are doubtful; see the notes after them."], "energies_eV": {"barrier for hopping on the terrace": {"r²SCAN+rVV10": 0.763, "PBEsol": 0.783, "RPBE": 0.74}, "barrier for hopping along the step's foot": {"r²SCAN+rVV10": 0.801, "PBEsol": 0.782, "RPBE": 0.752}, "barrier for descending by a hop": {"r²SCAN+rVV10": 2.151, "PBEsol": 2.091, "RPBE": 1.961}, "Ehrlich–Schwoebel barrier, by a hop": {"r²SCAN+rVV10": 1.889, "PBEsol": 1.776, "RPBE": 1.674}, "barrier for descending by exchange": {"r²SCAN+rVV10": 1.415, "PBEsol": 1.304, "RPBE": 1.33}, "Ehrlich–Schwoebel barrier, by exchange": {"r²SCAN+rVV10": 1.153, "PBEsol": 0.99, "RPBE": 1.043}, "energy at the step's foot, from the terrace": {"r²SCAN+rVV10": -0.836, "PBEsol": -0.836, "RPBE": -0.664}, "adsorption energy at the step's foot": {"r²SCAN+rVV10": -8.31, "PBEsol": -8.91, "RPBE": -7.455}}, "agreement_between_methods": ["The barrier for hopping along the step's foot spans 0.049 eV among these 3 methods, or 6% of their mean size.", "The adsorption energy at the step's foot spans 1.455 eV among these 3 methods, or 18% of their mean size.", "Of descent by a hop and descent by exchange, descent by exchange is lower in r²SCAN+rVV10, PBEsol and RPBE.", "They agree on the sign of each energy that more than one of them gives."], "rates_per_second": {"about": "At 25, 100, 250 and 400 °C, for crossing one copy of that saddle from the site that its barrier counts from, by transition-state theory with no tunnelling or recrossing. Every method takes r²SCAN+rVV10's prefactors, which treat the adatom alone, on a held slab, as a quantum harmonic oscillator. The prefactors haven't been checked against measurements, and an error of 0.1 eV in a barrier changes a rate 49-fold at 25 °C and 5.6-fold at 400 °C.", "hopping on the terrace": {"prefactor": "1.5e12, 1.5e12, 1.5e12, 1.5e12 (from vibrations of 1.4, 3.2 and 5.5 THz at the site, and 3.0 and 5.6 THz across the saddle)", "r²SCAN+rVV10": "1.9e-1, 7.3e1, 6.5e4, 2.8e6", "PBEsol": "8.5e-2, 3.9e1, 4.2e4, 2.0e6", "RPBE": "4.5e-1, 1.5e2, 1.1e5, 4.2e6", "fastest_over_slowest": "5.3, 3.8, 2.6, 2.1"}, "hopping along the step's foot": {"prefactor": "2.0e12, 2.0e12, 2.0e12, 2.0e12 (from vibrations of 2.0, 3.0 and 5.0 THz at the site, and 3.0 and 5.0 THz across the saddle)", "r²SCAN+rVV10": "5.9e-2, 3.1e1, 3.9e4, 2.0e6", "PBEsol": "1.2e-1, 5.6e1, 5.9e4, 2.8e6", "RPBE": "4.0e-1, 1.4e2, 1.2e5, 4.7e6", "fastest_over_slowest": "6.7, 4.6, 3, 2.3"}, "descending by a hop": {"prefactor": "2.8e12, 2.8e12, 2.8e12, 2.8e12 (from vibrations of 1.6, 3.0 and 5.3 THz at the site, and 2.4 and 3.8 THz across the saddle)", "r²SCAN+rVV10": "1.2e-24, 2.5e-17, 5.3e-9, 2.2e-4", "PBEsol": "1.3e-23, 1.6e-16, 2.0e-8, 6.2e-4", "RPBE": "2.0e-21, 9.2e-15, 3.6e-7, 5.8e-3", "fastest_over_slowest": "1.6e3, 3.7e2, 68, 26"}, "descending by exchange": {"prefactor": "1.5e12, 1.5e12, 1.5e12, 1.5e12 (assumed to be that for hopping on the terrace, so these rates may be tenfold off or more)", "r²SCAN+rVV10": "1.8e-12, 1.1e-7, 3.4e-2, 3.7e1", "PBEsol": "1.3e-10, 3.6e-6, 4.0e-1, 2.5e2", "RPBE": "4.8e-11, 1.6e-6, 2.3e-1, 1.6e2", "fastest_over_slowest": "75, 32, 12, 6.8"}}, "sites_and_saddles_in_r²SCAN+rVV10": {"terrace site": {"nearest_neighbours_A": "1 W at 2.51, 1 W at 2.52, 1 W at 2.81, 1 W at 2.88", "distance_beyond_the_edge's_row_A": -3.79, "height_over_the_edge's_row_A": 2.01, "most_displaced_atom_of_the_slab": "W, by 0.13 Å", "adatom's_Bader_charge_e": 0.3, "adatom's_Hirshfeld_moment_muB": 0.0, "change_in_the_work_function_eV": -0.57, "atoms_around_the_adatom_A": "Ta 0.00 0.00 0.00; W 0.95 0.90 -2.15; W -0.90 -1.68 -1.66; W -1.78 0.85 -2.00; W 1.83 -1.58 -1.56; W 0.01 -0.82 -4.03"}, "saddle on the terrace": {"energy_over_the_terrace_site_eV": 0.763, "nearest_neighbours_A": "1 W at 2.46, 1 W at 2.47", "distance_beyond_the_edge's_row_A": -3.75, "height_over_the_edge's_row_A": 2.05, "most_displaced_atom_of_the_slab": "W, by 0.11 Å", "adatom's_Bader_charge_e": 0.32, "adatom's_Hirshfeld_moment_muB": -0.01, "change_in_the_work_function_eV": -0.54, "adatom's_rough_share_of_the_motion_along_the_path": 0.96, "atoms_around_the_adatom_A": "Ta 0.00 0.00 0.00; W 0.42 -1.71 -1.72; W -0.50 0.97 -2.21; W 2.20 0.88 -2.10; W -2.26 -1.55 -1.63; W 3.16 -1.61 -1.66; W -3.24 0.92 -2.13"}, "site at the brink": {"energy_over_the_terrace_site_eV": 0.501, "nearest_neighbours_A": "1 W at 2.51, 1 W at 2.52, 1 W at 2.70", "distance_beyond_the_edge's_row_A": -1.32, "height_over_the_edge's_row_A": 1.97, "most_displaced_atom_of_the_slab": "W, by 0.11 Å", "adatom's_Bader_charge_e": 0.3, "adatom's_Hirshfeld_moment_muB": 0.01, "change_in_the_work_function_eV": -0.51, "atoms_around_the_adatom_A": "Ta 0.00 0.00 0.00; W 1.09 0.82 -2.11; W -0.74 -1.73 -1.67; W -1.66 0.80 -1.98; W 1.98 -1.64 -1.62; W 0.11 -0.92 -3.99; W 0.10 3.32 -2.55; W -3.47 -1.65 -1.68"}, "saddle of the descent by a hop": {"energy_over_the_terrace_site_eV": 2.652, "nearest_neighbours_A": "1 W at 2.47, 1 W at 2.48", "distance_beyond_the_edge's_row_A": 0.9, "height_over_the_edge's_row_A": 1.79, "most_displaced_atom_of_the_slab": "W, by 0.10 Å", "adatom's_Bader_charge_e": 0.22, "adatom's_Hirshfeld_moment_muB": 0.72, "cell's_moment_muB": 0.67, "change_in_the_work_function_eV": -0.47, "adatom's_rough_share_of_the_motion_along_the_path": 0.94, "atoms_around_the_adatom_A": "Ta 0.00 0.00 0.00; W 1.41 0.56 -1.95; W -1.49 0.55 -1.90; W 0.37 3.04 -2.31; W 0.32 -1.28 -3.64; W -0.53 1.31 -4.21"}, "saddle of the descent by exchange": {"energy_over_the_terrace_site_eV": 1.916, "nearest_neighbours_A": "1 W at 2.41, 1 W at 2.59, 1 W at 2.64, 1 W at 2.78", "distance_beyond_the_edge's_row_A": -0.85, "height_over_the_edge's_row_A": 1.4, "most_displaced_atom_of_the_slab": "W, by 1.01 Å, with its neighbours 1 Ta at 2.41, 1 W at 2.43, 1 W at 2.76 Å", "adatom's_Bader_charge_e": 0.25, "adatom's_Hirshfeld_moment_muB": 0.0, "change_in_the_work_function_eV": -0.4, "adatom's_rough_share_of_the_motion_along_the_path": 0.22, "atoms_around_the_adatom_A": "Ta 0.00 0.00 0.00; W -0.56 -2.09 -1.05; W 1.35 1.50 -1.63; W -1.48 1.47 -1.63; W 2.25 -1.11 -1.20; W 0.29 -0.39 -3.35; W -3.23 -1.12 -1.23"}, "site at the step's foot": {"energy_over_the_terrace_site_eV": -0.836, "nearest_neighbours_A": "1 W at 2.51, 1 W at 2.72, 1 W at 2.76, 1 W at 2.92", "distance_beyond_the_edge's_row_A": 2.61, "height_over_the_edge's_row_A": -0.07, "most_displaced_atom_of_the_slab": "W, by 0.13 Å", "adatom's_Bader_charge_e": 0.38, "adatom's_Hirshfeld_moment_muB": 0.0, "cell's_moment_muB": 0.1, "change_in_the_work_function_eV": -0.21, "atoms_around_the_adatom_A": "Ta 0.00 0.00 0.00; W 0.73 0.80 -2.27; W -1.13 -1.75 -1.74; W -1.06 2.52 -0.38; W 1.59 -1.76 -1.71; W -2.05 0.74 -2.11; W 1.66 2.53 -0.41; W 3.44 0.76 -2.16"}, "saddle along the step's foot": {"energy_over_the_terrace_site_eV": -0.035, "nearest_neighbours_A": "1 W at 2.47, 1 W at 2.63, 1 W at 2.65", "distance_beyond_the_edge's_row_A": 2.54, "height_over_the_edge's_row_A": -0.05, "most_displaced_atom_of_the_slab": "W, by 0.17 Å", "adatom's_Bader_charge_e": 0.38, "adatom's_Hirshfeld_moment_muB": -0.01, "change_in_the_work_function_eV": -0.16, "adatom's_rough_share_of_the_motion_along_the_path": 0.94, "atoms_around_the_adatom_A": "Ta 0.00 0.00 0.00; W -0.43 0.74 -2.32; W 0.49 -1.88 -1.76; W 0.59 2.55 -0.36; W 2.30 0.69 -2.13; W -2.15 2.50 -0.41; W -2.21 -1.82 -1.73; W -3.15 0.69 -2.13; W 3.23 -1.83 -1.76; W 3.29 2.50 -0.40"}}, "clean_surface": {"work_function_eV": {"r²SCAN+rVV10": 4.75, "PBEsol": 4.71, "RPBE": 4.47}, "largest_Hirshfeld_moment_of_an_atom_muB": {"r²SCAN+rVV10": 0.26, "PBEsol": 0.0, "RPBE": 0.0}}, "free_atom": {"moment_muB": {"r²SCAN+rVV10": 3.0, "PBEsol": 3.0, "RPBE": 3.0}}, "notes_on_the_results": {"doubts": ["The clean slab is magnetic in r²SCAN+rVV10 (up to 0.26 μB on an atom), but not in PBEsol and RPBE. That magnetism may be an error of the functional, which its values then carry."]}, "run_times": ["r²SCAN+rVV10 relaxation of a bulk metal in the DFT code (1 atoms): 9 s on 8 vCPUs (AMD EPYC).", "r²SCAN+rVV10 relaxation of a clean slab (80 atoms): 2,432 s on 16 vCPUs (AMD EPYC).", "search for sites and paths on the learned potential PET-MAD-S v1.6.0 (81 atoms): 205 s on 8 vCPUs (Intel Xeon).", "r²SCAN+rVV10 single points that steer the search in the DFT code, 5 runs (81 atoms): 760 to 3,065 s each on 16 vCPUs (AMD EPYC, AMD EPYC 9755, Intel Xeon).", "search for sites and paths on the learned potential PET-MAD-S v1.6.0, corrected to the DFT points so far, 2 runs (81 atoms): 348 to 403 s each on 8 vCPUs (AMD EPYC).", "r²SCAN+rVV10 points that settle a minimum, and its search for lower states, in the DFT code, 3 runs (81 atoms): 2,072 to 4,934 s each on 16 vCPUs (AMD EPYC, Intel Xeon 6975P-C).", "r²SCAN+rVV10 points that settle a saddle, and its search for lower states, in the DFT code, 4 runs (81 atoms): 2,645 to 10,501 s each on 16 vCPUs (AMD EPYC, Intel Xeon, Intel Xeon 6975P-C).", "r²SCAN+rVV10 single point of a clean slab, with the search for lower states, in the DFT code (80 atoms): 2,978 s on 16 vCPUs (AMD EPYC).", "r²SCAN+rVV10 states of a free atom in the DFT code (1 atoms): 49 s on 8 vCPUs (AMD EPYC).", "r²SCAN+rVV10 single points for the adatom's vibrations in the DFT code, 6 runs (81 atoms): 1,006 to 2,901 s each on 16 vCPUs (AMD EPYC, Intel Xeon).", "PBEsol relaxation of a bulk metal in the DFT code (1 atoms): 8 s on 8 vCPUs (AMD EPYC).", "PBEsol relaxation of a clean slab, 2 runs (80 atoms): 50 to 360 s each on 16 vCPUs (AMD EPYC).", "PBEsol single point of a clean slab, with the search for lower states, in the DFT code (80 atoms): 309 s on 16 vCPUs (AMD EPYC).", "PBEsol states of a free atom in the DFT code (1 atoms): 16 s on 8 vCPUs (AMD EPYC).", "PBEsol points that settle a minimum, and its search for lower states, in the DFT code, 3 runs (81 atoms): 386 to 968 s each on 16 vCPUs (AMD EPYC, Intel Xeon).", "PBEsol points that settle a saddle, and its search for lower states, in the DFT code, 4 runs (81 atoms): 824 to 2,826 s each on 16 vCPUs (AMD EPYC, Intel Xeon).", "RPBE relaxation of a bulk metal in the DFT code (1 atoms): 7 s on 8 vCPUs (AMD EPYC).", "RPBE relaxation of a clean slab, 2 runs (80 atoms): 54 to 325 s each on 16 vCPUs (AMD EPYC).", "RPBE single point of a clean slab, with the search for lower states, in the DFT code (80 atoms): 349 s on 16 vCPUs (AMD EPYC).", "RPBE states of a free atom in the DFT code (1 atoms): 17 s on 8 vCPUs (AMD EPYC).", "RPBE points that settle a minimum, and its search for lower states, in the DFT code, 3 runs (81 atoms): 848 to 1,060 s each on 16 vCPUs (AMD EPYC, Intel Xeon).", "RPBE points that settle a saddle, and its search for lower states, in the DFT code, 4 runs (81 atoms): 666 to 1,051 s each on 16 vCPUs (AMD EPYC, Intel Xeon)."]}